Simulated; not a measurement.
{"defect": "interstitial O", "place": "0.1 Å into the amorphous SiO₂ from interface 2, the first interface of SiO₂ with HfO₂", "stack": "HfO₂/SiO₂ on Si(001)", "series": ["interstitial O in a stack of HfO₂/SiO₂ on Si(001), by its depth at interface 2, the first interface of SiO₂ with HfO₂"], "model": "The clean cell has 289 atoms and is 10.9 × 10.9 Å in the plane. It repeats 16 Å of Si, 6 Å of amorphous SiO₂, 10 Å of amorphous HfO₂ and 6 Å of amorphous SiO₂, with no vacuum. The cell is a periodic stack of 16 Å of Si(001), at its own r²SCAN lattice in the plane, and 10 Å of amorphous HfO₂, of about 9.5 g/cm³, with 6 Å of amorphous SiO₂ between them on each side. The channel's two faces have 24 Si–O and 4 Si–H bonds, and 2 Si–Si between their own atoms. The film has just enough oxygen to close every shell. The learned potentials NEP89 and PET-MAD melted the film and cooled it over about 160 ps, with restraints that kept the faces' chosen bonds, the layers and a small dipole, and kept it from crystallising. It was chosen from several such quenches for a clean gap and a weak field in the channel, in r²SCAN. r²SCAN made and undid 24 defects in it, to let it settle, and relaxed its atoms and its period. A real interface has many local structures, and this is only one model.", "method": "Plane-wave PAW DFT in our DFT code, with waves that fade out about a cutoff of 510 eV and end at 561, the one k-point (¼, ¼, ¼) and 0.01 eV of Gaussian smearing. The meta-GGA r²SCAN and the screened hybrid HSE06 each relaxed all the atoms, at a fixed lattice. The learned potential PET-MAD, which knows no charge, relaxed 120 starts near this site and proposed 32 forms. Rough neutral single points, and then the relaxed states' orbitals, suggested which charges could be stable with the Fermi level between about -1.6 and 2.7 eV on HSE06's scale below. No charge past ±4 was tried, nor past ±2 in a cell that differs from the clean one only by an O atom or an added H. r²SCAN relaxed the likeliest forms, and some that were built by rule, with the charge +2, +1, 0, −1 or −2. In each charge that it held, it also relaxed any new form among the lowest two that another learned potential found from those forms and 32 or more distortions. That search had two rounds, whose starts and forms are counted together, repeats included. The second had more and other distortions, and handed up to twice as many forms to r²SCAN. HSE06 relaxed the lowest of them and further starts, with the charge 0, −1 or −2. Each charge's lowest state was then solved again, in every functional, with a free spin and a search for lower electronic states. A charge counts only if it stays at the defect. Its periodic images are removed by this study's own solution of Komsa and Pasquarello's model, with a Gaussian charge and a fitted dipole between layers of calculated permittivity, lined up at the far atoms. As a check, HSE06 relaxed each state again in a cell of twice the area, without that search. A layer's band edges are calculated apart, in the same functional on a k-mesh, and lined up by the potential at its inner atoms. They are the bulk material's, and lack a thin layer's confinement, though a monolayer's are those of the lone sheet. A crystal's have r²SCAN's shift from spin–orbit coupling, which nothing else has, and a glass's lie in the tails of its bands. No energy has vibrations or temperature.", "known_errors": "Against 10 measured levels of dangling bonds at Si and SiC under SiO₂, HSE06 was 0.58 eV off on average (28% of the gap). That failed our check, as it did no better between like cases than predicting no change. On Si its +1/0 levels were on average 0.31 eV too low (28%), and its 0/−1 levels 0.13 eV too high (12%). On SiC those of a C adatom over a second-layer C, which may not be the measured centre, were 2.01 eV too high (62%). Against 46 measured levels of main-group defects in bulk crystals, placed in the middle of such stacks' channels, HSE06 gave a value for 43, and was 0.13 eV off on average (7% of the gap). That missed our marks, but beat predicting no change between like cases. Against 24 measured levels of transition metals placed likewise, HSE06 was 0.18 eV off on average (13% of the gap). That passed our check. Against 9 measured levels in insulators, which are less surely assigned, HSE06 gave a value for 7, and was 0.54 eV off on average (8% of the insulator's calculated gap), mostly too low. That missed our marks, but beat predicting no change between like cases. Against 36 measured valence offsets at insulators, HSE06 was 0.73 eV off on average (36% of their size), mostly too low. That missed our marks, but beat predicting no change between like cases. HSE06's isotropic hyperfine couplings were a median of 22% from 9 measured ones. That missed our marks, but beat predicting no change between like cases. This stack's HSE06 barrier for holes from Si into amorphous SiO₂, as a mean over its interfaces, is 0.61 eV (14%) under the median of 4 laboratories' measurements. This stack's HSE06 barrier for holes from amorphous HfO₂ into amorphous SiO₂, as a mean over its interfaces, is 0.54 eV (53%) under the median of 2 laboratories' measurements. This stack's HSE06 barrier for electrons from the valence edge of Si into amorphous SiO₂, as a mean over its interfaces, is 0.63 eV (15%) under the median of 2 laboratories' measurements. A 4×4 k-mesh moved r²SCAN's formation energies of seven defects by up to 0.03 eV (about 1%) in a stack on Si that is 12 Å wide, and a Si vacancy's by 0.18 eV (about 5%) in one of 11 Å. The search for forms had one round unless the method says two, and it can miss a lower one, above all in a glass. After one round, a harder search put some charge over 0.1 eV lower in r²SCAN in 18 of 70 random defects, by 0.55 eV on average (19% of those formation energies) and up to 1.3. After two, a third round did so in 8 of 50 others, by 0.47 eV on average (23% of those formation energies) and up to 1.0. A state with fewer than two unpaired electrons had our DFT code's light search for lower electronic states, and its standard one lowered none of 180 such states. In 139 defects, VASP's r²SCAN levels on the same structures differed by 0.02 eV on average (0.8% of the first layer's HSE06 gap).", "notes": ["In HSE06's charge −2 the added atom has displaced one of the stack's own, which leaves O264 as the interstitial. ", "The defect may have further levels in its own layer's wider gap, since a charge whose orbital lies in the bands of Si can't be kept on it here.", "In charge −1 it lies 1.5 Å into the amorphous SiO₂ from interface 2, the first interface of SiO₂ with HfO₂.", "In charge −2 it lies 2.0 Å into the amorphous SiO₂ from interface 2, the first interface of SiO₂ with HfO₂.", "At a level outside the gap of Si, one of the two charges would in time give its carrier to those bands. It stays at the defect here, since this thin cell's gap is wider or its own atoms hold it."], "conventions": "Edges, levels and orbitals count from each functional's own valence edge of Si, where that layer comes nearest to the defect. A formation energy has the Fermi level there, and exchanges atoms with O₂ molecules. Atoms keep their numbers in the clean stack. The near atoms' places count from the defect's centre, with z across the layers. Each is at its periodic image nearest that, so a bond may cross the cell's edge. An IAO charge is an atom's charge in our DFT code's intrinsic atomic orbitals. A distortion includes any shift of whole layers against each other, which so small a cell can exaggerate.", "band_edges_eV": {"HSE06": {"Si": {"valence": 0.0, "conduction": 1.13}, "amorphous SiO₂": {"valence": -3.51, "conduction": 3.96}, "amorphous HfO₂": {"valence": -3.2, "conduction": 2.36}}, "HISS": {"Si": {"valence": 0.0, "conduction": 1.41}, "amorphous SiO₂": {"valence": -4.03, "conduction": 4.52}, "amorphous HfO₂": {"valence": -3.63, "conduction": 2.73}}, "TASK": {"Si": {"valence": 0.0, "conduction": 1.0}, "amorphous SiO₂": {"valence": -3.26, "conduction": 5.23}, "amorphous HfO₂": {"valence": -2.93, "conduction": 2.39}}, "r²SCAN": {"Si": {"valence": 0.0, "conduction": 0.76}, "amorphous SiO₂": {"valence": -2.92, "conduction": 3.45}, "amorphous HfO₂": {"valence": -2.68, "conduction": 1.77}}, "G₀W₀ from HSE06, in the bulk crystal, on HSE06's scale, with no like correction to the defect's levels": {"known_error": "G₀W₀'s edges aren't shown to be better than the hybrids'. It has no vertex terms or vibrations, its gap of Si is 1.41 eV, or 26% over the 1.12 measured at room temperature, and a start from r²SCAN made seven crystals' gaps 6 to 15% narrower.", "Si": {"valence": -0.55, "conduction": 0.86}}}, "lowest held charges as the Fermi level rises through the gap of Si": {"HSE06": ["−2"], "HISS": ["−2"], "TASK": ["−2"], "r²SCAN": ["−2"]}, "charge_transition_levels": [{"charges": "0/−1", "eV": {"HSE06": -0.43, "HISS": -0.33, "TASK": -0.98, "r²SCAN": -0.89}, "against Si": {"under the valence edge": ["HSE06", "HISS", "TASK", "r²SCAN"]}, "in_HSE06": {"both_charges_can_be_the_lowest": false, "mass_weighted_distortion_angstrom_root_u": 5.8, "note": "The two charges differ in their bonds, so the distortion and any relaxation energy include that rebonding, which may have a barrier.", "from the edges of Si, eV": {"over_valence": -0.43, "under_conduction": 1.56}, "from the edges of amorphous SiO₂, eV": {"over_valence": 3.08, "under_conduction": 4.39}, "from the edges of amorphous HfO₂, eV": {"over_valence": 2.77, "under_conduction": 2.79}, "eV in a cell of twice the area": -0.49}}, {"charges": "0/−2", "eV": {"HSE06": -1.49, "HISS": -1.31, "TASK": -2.42, "r²SCAN": -1.76}, "against Si": {"under the valence edge": ["HSE06", "HISS", "TASK", "r²SCAN"]}, "in_HSE06": {"both_charges_can_be_the_lowest": true, "mass_weighted_distortion_angstrom_root_u": 23.8, "note": "The two charges differ in their bonds, so the distortion and any relaxation energy include that rebonding, which may have a barrier.", "from the edges of Si, eV": {"over_valence": -1.49, "under_conduction": 2.61}, "from the edges of amorphous SiO₂, eV": {"over_valence": 2.02, "under_conduction": 5.45}, "from the edges of amorphous HfO₂, eV": {"over_valence": 1.71, "under_conduction": 3.85}, "eV in a cell of twice the area": -1.52}}, {"charges": "−1/−2", "eV": {"HSE06": -2.54, "HISS": -2.3, "TASK": -3.86, "r²SCAN": -2.63}, "against Si": {"under the valence edge": ["HSE06", "HISS", "TASK", "r²SCAN"]}, "in_HSE06": {"both_charges_can_be_the_lowest": false, "mass_weighted_distortion_angstrom_root_u": 22.5, "note": "The two charges differ in their bonds, so the distortion and any relaxation energy include that rebonding, which may have a barrier.", "from the edges of Si, eV": {"over_valence": -2.54, "under_conduction": 3.67}, "from the edges of amorphous SiO₂, eV": {"over_valence": 0.97, "under_conduction": 6.51}, "from the edges of amorphous HfO₂, eV": {"over_valence": 0.65, "under_conduction": 4.9}, "eV in a cell of twice the area": -2.54}}], "U = E(q+1) + E(q−1) − 2E(q), in eV, by q": {"−1": {"HSE06": -2.11, "HISS": -1.97, "TASK": -2.88, "r²SCAN": -1.74}}, "charge_states": [{"charge": "0", "formation_energy_eV": {"HSE06": 1.06, "HISS": 1.01, "r²SCAN": 0.95}, "in_HSE06": {"net_spin_moment_mu_B": 0, "atoms": [{"atom": "O290", "bonds_angstrom": {"O264": 1.428, "Si135": 1.678, "Hf216": 2.288}, "bond_angles_degrees": [114.4, 119.1, 122.8], "iao_charge": -0.45}, {"atom": "Si135", "bonds_angstrom": {"O173": 1.593, "O143": 1.596, "O200": 1.642, "O290": 1.678}, "bond_angles_degrees": [102.6, 106.4, 107.9, 108.0, 113.3, 118.0], "iao_charge": 1.77, "iao_charge_in_the_clean_stack": 1.75}, {"atom": "O264", "bonds_angstrom": {"O290": 1.428, "Si269": 1.685}, "bond_angles_degrees": [106.8], "iao_charge": -0.44, "iao_charge_in_the_clean_stack": -0.86}, {"atom": "O158", "bonds_angstrom": {"Hf144": 2.035, "Hf245": 2.089, "Hf260": 2.207}, "bond_angles_degrees": [100.4, 128.3, 130.4], "iao_charge": -0.79, "iao_charge_in_the_clean_stack": -0.81}, {"atom": "Hf230", "bonds_angstrom": {"O265": 1.984, "O277": 2.043, "O252": 2.076, "O130": 2.105, "O139": 2.145, "O249": 2.244}, "iao_charge": 1.57, "iao_charge_in_the_clean_stack": 1.52}, {"atom": "Hf216", "bonds_angstrom": {"O163": 1.983, "O256": 2.002, "O284": 2.063, "O197": 2.082, "O121": 2.095, "O290": 2.288}, "iao_charge": 1.59, "iao_charge_in_the_clean_stack": 1.63}, {"atom": "O252", "bonds_angstrom": {"Hf140": 1.921, "Hf230": 2.076, "Hf182": 2.665}, "bond_angles_degrees": [95.7, 103.8, 141.4], "iao_charge": -0.75, "iao_charge_in_the_clean_stack": -0.84}, {"atom": "Si269", "bonds_angstrom": {"O163": 1.576, "O242": 1.616, "O249": 1.653, "O264": 1.685}, "bond_angles_degrees": [100.4, 105.5, 105.9, 110.6, 115.2, 118.9], "iao_charge": 1.76, "iao_charge_in_the_clean_stack": 1.76}], "new_bonds_angstrom": {"Si135–O290": 1.68, "Hf182–O252": 2.66, "Hf216–O290": 2.29, "Hf239–O286": 2.27, "O264–Si269": 1.68, "O264–O290": 1.43}, "broken_bonds_angstrom": {"Si135–O264": 2.61, "O158–Hf230": 3.25, "Hf216–O264": 3.29, "O252–Si269": 3.52}, "largest_move_of_a_host_atom_angstrom": {"within 5 Å": 1.58, "beyond": 1.07}, "included_correction_for_periodic_images_eV": 0.0, "near_atoms_angstrom": {"O290": [0.0, 0.0, 0.0], "O264": [-0.74, -0.75, -0.96], "Si135": [1.48, -0.67, 0.41], "Hf216": [-0.98, 1.49, 1.43], "Si269": [-2.36, -0.34, -0.76], "O163": [-2.36, 0.99, 0.09], "O256": [0.94, 2.04, 1.39], "O173": [2.62, 0.32, -0.07], "O143": [1.57, -2.12, -0.26], "O200": [1.59, -0.58, 2.05], "O284": [-1.0, -0.13, 2.72], "O249": [-3.1, -1.37, 0.3], "O183": [-1.03, -3.08, 1.21], "O121": [-1.44, 3.26, 0.42], "O242": [-3.0, -0.3, -2.25], "Hf208": [2.78, 1.32, 2.26], "O221": [-1.72, -3.16, -1.65], "Hf245": [-2.03, -1.98, 2.83], "O197": [-1.76, 2.78, 2.87], "Hf260": [-2.75, -3.47, -0.03], "Hf140": [4.42, 1.13, -0.59], "O277": [4.16, -0.29, 2.28], "O265": [-3.68, -0.53, 2.96], "O139": [5.05, -0.94, -0.51], "Hf230": [-4.93, -0.74, 1.42], "O158": [-3.31, -3.47, 2.11], "O252": [-5.12, 1.22, 0.77], "O130": [5.24, -2.64, 1.98], "Hf182": [5.1, 3.65, 1.64], "Hf144": [-4.86, -4.37, 3.07]}}, "change of HSE06's formation energy in a cell of twice the area, eV": 0.12, "higher_forms_without_the_electronic_search": {"r²SCAN": [{"eV_higher": 0.6, "net_spin_moment_mu_B": 0, "new_bonds_angstrom": {"Hf182–O252": 2.8, "O221–O290": 1.49, "Si269–O290": 1.73}, "broken_bonds_angstrom": {"O158–Hf230": 3.14, "O252–Si269": 3.53}}, {"eV_higher": 0.75, "net_spin_moment_mu_B": 0, "new_bonds_angstrom": {"Hf216–O249": 2.48, "Hf230–O290": 2.39, "Hf245–O249": 2.23, "O249–O290": 1.47, "Hf260–O290": 2.33, "Si269–O290": 1.76}, "broken_bonds_angstrom": {"O249–Hf260": 3.14, "O249–Si269": 2.36}}, {"eV_higher": 0.85, "net_spin_moment_mu_B": 0, "new_bonds_angstrom": {"O183–Hf253": 2.18, "Hf245–O290": 2.26, "O264–O290": 1.5}}, {"eV_higher": 1.26, "net_spin_moment_mu_B": 0, "new_bonds_angstrom": {"O121–Hf239": 2.79, "O190–Hf230": 2.57, "Hf245–O249": 2.5, "O264–O290": 1.48, "Si269–O290": 1.83}, "broken_bonds_angstrom": {"O173–Hf208": 2.94}}]}}, {"charge": "−1", "formation_energy_eV": {"HSE06": 0.63, "HISS": 0.68, "r²SCAN": 0.06}, "in_HSE06": {"net_spin_moment_mu_B": 1, "atoms": [{"atom": "O290", "bonds_angstrom": {"Si269": 1.631}, "iao_charge": -0.57}, {"atom": "O158", "bonds_angstrom": {"Hf144": 2.03, "Hf245": 2.088, "Hf260": 2.22}, "bond_angles_degrees": [100.6, 129.5, 129.8], "iao_charge": -0.8, "iao_charge_in_the_clean_stack": -0.81}, {"atom": "Hf230", "bonds_angstrom": {"O265": 1.991, "O277": 2.052, "O252": 2.059, "O130": 2.11, "O139": 2.166, "O249": 2.219}, "iao_charge": 1.57, "iao_charge_in_the_clean_stack": 1.52}, {"atom": "O252", "bonds_angstrom": {"Hf140": 1.899, "Hf230": 2.059}, "bond_angles_degrees": [105.0], "iao_charge": -0.73, "iao_charge_in_the_clean_stack": -0.84}, {"atom": "Si269", "bonds_angstrom": {"O163": 1.582, "O290": 1.631, "O242": 1.653, "O249": 1.677}, "bond_angles_degrees": [99.5, 100.1, 112.5, 112.6, 115.7, 117.0], "iao_charge": 1.74, "iao_charge_in_the_clean_stack": 1.76}], "new_bonds_angstrom": {"Hf239–O286": 2.28, "Si269–O290": 1.63}, "broken_bonds_angstrom": {"O158–Hf230": 3.1, "O252–Si269": 3.49}, "largest_move_of_a_host_atom_angstrom": {"within 5 Å": 0.93, "beyond": 0.96}, "hirshfeld_spins": {"O290": 0.73, "O264": 0.15}, "hyperfine_couplings_MHz": [{"atom": "O290", "isotope": "O-17", "isotropic": -62.5, "principal_values": [-312.5, 61.2, 63.6]}, {"atom": "O264", "isotope": "O-17", "isotropic": -117.6, "principal_values": [-171.5, -91.1, -90.3]}, {"atom": "Si269", "isotope": "Si-29", "isotropic": 37.7, "principal_values": [36.3, 37.3, 39.7]}, {"atom": "O242", "isotope": "O-17", "isotropic": -1.9, "principal_values": [-15.2, 4.6, 4.8]}], "localised_orbitals": [{"eV": -2.61, "spin": "down", "filling": 1.0, "share_on_the_near_atoms": 0.61, "largest_shares": {"O290": 0.38, "O221": 0.07, "O264": 0.06}}, {"eV": 1.22, "spin": "down", "filling": 0.0, "share_on_the_near_atoms": 0.95, "largest_shares": {"O290": 0.67, "O264": 0.14}}], "included_correction_for_periodic_images_eV": -0.07, "near_atoms_angstrom": {"O264": [0.04, -0.07, 0.3], "Si135": [1.49, -0.67, 0.53], "O290": [-0.89, -0.92, -1.41], "Hf216": [-0.89, 1.4, 1.35], "O163": [-2.29, 0.99, -0.02], "Si269": [-2.32, -0.34, -0.88], "O173": [2.66, 0.35, 0.11], "O143": [1.69, -2.09, -0.2], "O256": [1.01, 2.11, 1.46], "O200": [1.76, -0.67, 2.19], "O284": [-0.95, -0.11, 2.81], "O249": [-3.07, -1.36, 0.22], "O183": [-1.01, -3.08, 1.22], "O121": [-1.38, 3.25, 0.42], "Hf208": [2.87, 1.33, 2.26], "O242": [-3.14, -0.24, -2.31], "Hf245": [-1.96, -1.96, 2.84], "O221": [-1.72, -3.39, -1.69], "Hf260": [-2.7, -3.46, -0.02], "Hf140": [4.45, 1.08, -0.57], "O265": [-3.63, -0.53, 2.94], "O277": [4.28, -0.26, 2.32], "Hf230": [-4.86, -0.79, 1.39], "O139": [5.01, -1.01, -0.51], "O158": [-3.31, -3.37, 2.11], "O252": [-5.05, 1.14, 0.71], "O130": [5.21, -2.65, 1.97], "Hf144": [-4.83, -4.32, 3.07]}}, "change of HSE06's formation energy in a cell of twice the area, eV": 0.05}, {"charge": "−2", "formation_energy_eV": {"HSE06": -1.91, "HISS": -1.62, "r²SCAN": -2.57}, "in_HSE06": {"net_spin_moment_mu_B": 0, "atoms": [{"atom": "O290", "bonds_angstrom": {"Si135": 1.594, "Hf216": 1.985}, "bond_angles_degrees": [140.1], "iao_charge": -0.84}, {"atom": "Si135", "bonds_angstrom": {"O290": 1.594, "O143": 1.631, "O264": 1.636, "O173": 1.637}, "bond_angles_degrees": [93.3, 107.0, 108.3, 112.5, 112.8, 121.9], "iao_charge": 1.77, "iao_charge_in_the_clean_stack": 1.75}, {"atom": "O200", "bonds_angstrom": {"Hf176": 1.968, "Hf255": 2.103, "Hf208": 2.11}, "bond_angles_degrees": [103.7, 105.7, 112.7], "iao_charge": -0.71, "iao_charge_in_the_clean_stack": -0.85}, {"atom": "Hf216", "bonds_angstrom": {"O163": 1.97, "O290": 1.985, "O256": 2.016, "O284": 2.044, "O121": 2.197, "O197": 2.686}, "iao_charge": 1.64, "iao_charge_in_the_clean_stack": 1.63}, {"atom": "O264", "bonds_angstrom": {"Si135": 1.636, "Hf140": 2.036}, "bond_angles_degrees": [98.1], "iao_charge": -0.89, "iao_charge_in_the_clean_stack": -0.86}], "new_bonds_angstrom": {"Si135–O290": 1.59, "Hf140–O264": 2.04, "Hf216–O290": 1.99}, "broken_bonds_angstrom": {"Si135–O200": 3.24, "Hf216–O264": 4.57}, "largest_move_of_a_host_atom_angstrom": {"within 5 Å": 3.46, "beyond": 0.26}, "included_correction_for_periodic_images_eV": -0.37, "near_atoms_angstrom": {"O290": [0.4, 0.15, -0.39], "Hf216": [-0.59, 1.19, 0.97], "Si135": [1.87, -0.42, -0.66], "O163": [-2.05, 0.93, -0.33], "O284": [-0.79, -0.13, 2.52], "O256": [1.16, 2.08, 1.42], "O143": [1.8, -2.05, -0.6], "O173": [2.85, 0.21, 0.48], "O200": [1.99, -0.63, 2.57], "Si269": [-3.27, 0.05, -0.72], "O264": [2.79, 0.12, -1.9], "O249": [-3.12, -1.38, 0.1], "O121": [-1.29, 3.18, 0.37], "O183": [-1.08, -3.06, 1.21], "Hf208": [2.99, 1.21, 2.3], "O221": [-1.68, -3.17, -1.7], "O242": [-3.37, -0.18, -2.35], "Hf176": [0.76, -0.6, 4.1], "O197": [-1.72, 2.76, 2.84], "Hf140": [4.32, 0.89, -0.79], "Hf255": [3.52, -1.97, 3.09]}}, "change of HSE06's formation energy in a cell of twice the area, eV": 0.06, "higher_forms_without_the_electronic_search": {"r²SCAN": [{"eV_higher": 0.92, "net_spin_moment_mu_B": 0, "new_bonds_angstrom": {"Si135–O290": 1.57, "Hf140–O264": 1.78, "O165–Hf274": 2.5, "Hf216–O290": 2.01}, "broken_bonds_angstrom": {"Si135–O264": 4.02, "Hf140–O286": 3.25, "Hf216–O264": 6.3}}, {"eV_higher": 1.21, "net_spin_moment_mu_B": 0, "new_bonds_angstrom": {"Hf182–O252": 2.72, "Hf260–O290": 2.06, "Si269–O290": 1.59}, "broken_bonds_angstrom": {"O158–Hf230": 3.22, "O252–Si269": 3.5}}, {"eV_higher": 2.03, "net_spin_moment_mu_B": 0, "new_bonds_angstrom": {"Si175–O290": 1.79, "Si269–O290": 1.6}, "broken_bonds_angstrom": {"O158–Hf230": 3.1, "O252–Si269": 3.31}}, {"eV_higher": 2.23, "net_spin_moment_mu_B": 0, "new_bonds_angstrom": {"O190–Hf230": 2.47, "Hf245–O249": 2.07, "Hf260–O290": 2.02, "Si269–O290": 1.6}, "broken_bonds_angstrom": {"O249–Si269": 2.5}}, {"eV_higher": 2.38, "net_spin_moment_mu_B": 0, "new_bonds_angstrom": {"O121–Hf239": 2.34, "Si189–O221": 1.74, "O190–Hf230": 2.73, "Si217–O290": 1.65, "Hf245–O249": 2.6, "Hf260–O290": 1.95}, "broken_bonds_angstrom": {"Hf239–O273": 2.85, "Hf239–O286": 3.3}}]}}], "to_add_to_HSE06's_formation_energies_eV": {"with O from amorphous SiO₂ that is in equilibrium with the element Si": 4.29}, "charges_tried_and_not_held": {"r²SCAN": {"+2": "a hole lay in the stack's own filled states, wholly or in part", "+1": "a hole lay in the stack's own filled states, wholly or in part"}}, "agreement_of_the_functionals": {"formation_energies_of_one_sign": "3 of 3"}, "run_times": ["r²SCAN relaxation in our DFT code, 26 runs (289 to 290 atoms): 154 to 1,135 s each on 16 vCPUs (AMD EPYC, Intel Xeon, Intel Xeon 6975P-C).", "search of the defect's forms with the learned potential PET-MAD, 2 runs (290 atoms): 711 to 1,152 s each on 16 vCPUs (AMD EPYC).", "r²SCAN single point with a search for lower states in our DFT code, 5 runs (289 to 290 atoms): 184 to 636 s each on 32 vCPUs (AMD EPYC, Intel Xeon).", "r²SCAN rough single points on the proposed forms in our DFT code, 7 runs (290 atoms): 132 to 338 s each on 16 vCPUs (AMD EPYC, Intel Xeon 6975P-C).", "relaxations with a learned potential, and not DFT, 5 runs (290 atoms): 10 to 31 s each on one shared H100.", "r²SCAN relaxation in our DFT code, 6 runs (289 to 290 atoms): 15 to 27 s each on one H100.", "HSE06 relaxation in our DFT code, 5 runs (289 to 290 atoms): 481 to 1,389 s each on 32 vCPUs (AMD EPYC, Intel Xeon).", "HSE06 single point with a search for lower states in our DFT code, 4 runs (289 to 290 atoms): 72 to 76 s each on one H100.", "HISS single point with a search for lower states in our DFT code, 3 runs (290 atoms): 95 to 117 s each on one H100.", "HISS single point with a search for lower states in our DFT code (289 atoms): 100 s on one H200.", "TASK single point with a search for lower states in our DFT code, 3 runs (290 atoms): 20 to 22 s each on one H100.", "TASK single point with a search for lower states in our DFT code (289 atoms): 215 s on 32 vCPUs (AMD EPYC).", "HSE06 relaxation in our DFT code (578 atoms): 81 s on one H200.", "HSE06 relaxation in our DFT code, 3 runs (579 atoms): 90 to 240 s each on one H100."]}